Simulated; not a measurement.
{"formula": "RbAgSb2S4", "space_group": "C2/c", "property": "relaxed structure and formation energy", "method": {"name": "r²SCAN+rVV10", "program": "dft"}, "notes": ["A learned potential took the relaxation's first steps, and DFT finished it. No distortion of lower symmetry was looked for, except any that an order of spins or orbitals brings, so the crystal may be unstable against one.", "The values with spin–orbit coupling rest on a further run, with no atom moved. All the others leave it out.", "The hull is built from a list of measured and predicted phases of these elements, in the same method. Most of those were relaxed by a learned potential and then loosely by DFT, which in a few left the potential's cell as it was.", "In our tests the cohesive energies of 22 transition metals missed by 0.4 eV per atom on average, and a compound carries its elements' errors in proportion.", "A label such as S1 counts that element's sites, in the structure's order.", "The formation energy is relative to bcc Rb, fcc Ag, rhombohedral Sb and orthorhombic S₈.", "Our list of phases has no other structure of this formula, so none was compared.", "r²SCAN+rVV10 puts Cu's and Ag's filled d levels too high, so such a compound's gap is typically 0.6 to 1.1 eV too narrow, and can close."], "structure": {"cell": {"a": 7.247, "b": 11.241, "c": 11.409, "beta": 106.57}, "sites": [["Rb", "4e", 0, 0.0177, 0.25], ["Ag", "4e", 0, 0.4091, 0.25], ["Sb", "8f", 0.0351, 0.3446, 0.9347], ["S", "8f", 0.1944, 0.2658, 0.1386], ["S", "8f", 0.2117, 0.4684, 0.4494]], "relaxed_in": "r²SCAN+rVV10", "before_relaxation": {"source": "a guess, made by putting other elements into another crystal's structure, and relaxing or resizing it with learned potentials", "space_group": "C2/c", "cell": {"a": 7.512, "b": 11.272, "c": 11.439, "beta": 105.72}, "sites": [["Rb", "4e", 0, 0.0214, 0.25], ["Ag", "4e", 0, 0.4181, 0.25], ["Sb", "8f", 0.0438, 0.3432, 0.9397], ["S", "8f", 0.2014, 0.2689, 0.1418], ["S", "8f", 0.2064, 0.4678, 0.4482]]}}, "values": {"formation_energy_eV_per_atom": -0.561, "energy_above_hull_meV_per_atom": 10, "cohesive_energy_eV_per_atom": 3.3, "band_gap_eV": 1.5, "gap_is_direct": false, "least_direct_gap_eV": 1.61, "density_g_per_cm3": 4.21, "volume_Å3_per_atom": 27.84, "magnetic_order": "none", "formation_energy_with_spin_orbit_eV_per_atom": -0.555, "band_gap_with_spin_orbit_eV": 1.49, "least_direct_gap_with_spin_orbit_eV": 1.59, "dimensions_of_bonding": 3, "is_polar": false, "nearest_neighbours_Å": {"Sb–S": 2.44, "Ag–S": 2.45, "Rb–S": 3.47}, "neighbours": {"Rb": "8 S at 3.47 to 3.60 Å", "Ag": "4 S (2 at 2.45 and 2 at 2.69 Å) [AgS₄, with angles of 90, 106, 109 and 148°]", "Sb": "4 S at 2.44 to 2.87 Å [SbS₄, all to one side, with angles of 86 to 171°]", "S1": "2 Sb at 2.45 and 2.65 Å, 1 Ag at 2.69 Å and 2 Rb at 3.52 and 3.60 Å", "S2": "2 Sb at 2.44 and 2.87 Å, 1 Ag at 2.45 Å and 2 Rb at 3.47 and 3.54 Å"}, "shortest_distances_of_other_pairs_Å": {"Ag–Sb": 3.45, "Sb–Sb": 3.72, "Rb–Ag": 3.82}, "lowest_mixture_of_other_formulas": [{"formula": "Rb2Sb4S7", "space_group": "C2/c", "share_of_atoms": 0.542, "formation_energy_eV_per_atom": -0.67, "structure_is_by_analogy": true}, {"formula": "Rb2Ag3Sb3S7", "space_group": "Cmc2_1", "share_of_atoms": 0.312, "formation_energy_eV_per_atom": -0.565, "structure_is_from": "OQMD"}, {"formula": "Ag3SbS3", "space_group": "P2_1/c", "share_of_atoms": 0.146, "formation_energy_eV_per_atom": -0.21, "structure_is_from": "the Materials Project"}], "energy_above_that_mixture_meV_per_atom": 10}, "notes_on_the_results": {"notes": ["Through its 4 S, Ag shares edges with 2 Sb, and corners with 4 Sb. Through its 4 S, Sb shares edges with 1 Ag and 2 Sb, and corners with 2 Ag. That count leaves out Rb.", "No moments survive from a start with parallel spins.", "The band gap is indirect, from a point near k = (0.25, 0, −0.51) to a point near k = (0.54, 0.02, −0.54). At their nearest, the two edges' k-points lie 0.25 Å⁻¹ apart. The least direct gap lies at a point near k = (0.36, 0, −0.41). Here k is in the reciprocal axes of the conventional cell."], "on_the_method": {"known_error": "On compounds with a large volume per atom in our tests, it missed measured formation enthalpies by 0.06 eV per atom and volumes by 1.7% on average. Its competing phases and elements may have used any of our builds. Put on one zero, their energies agreed within 0.13 meV per atom in nine of ten, but about one magnetic run in fifty ended in another state."}}, "run_times": {"relaxation_and_ground_state": ["The learned potential PET-MAD, first guess at the structure, which DFT may not use (16 atoms): 12 s on 4 vCPUs (AMD EPYC).", "r²SCAN+rVV10 single point, 2 runs (16 atoms): 7 s (24 k-points, spin-polarised) and 13 s (96 k-points) on 16 vCPUs (Intel Xeon).", "r²SCAN+rVV10 single point (16 atoms, 18 k-points): 6 s on 4 vCPUs (AMD EPYC).", "r²SCAN+rVV10 relaxation (16 atoms, 24 k-points, 9 steps): 18 s on 16 vCPUs (Intel Xeon).", "r²SCAN+rVV10 single point with band energies, 3 runs (16 atoms, 24 k-points): from 6 s (bands at 54 k-points) to 18 s (bands at 35 k-points) on 16 vCPUs, summing to 41 s.", "r²SCAN+rVV10+SOC single point with band energies (16 atoms, 18 k-points, bands at 15 k-points): 24 s on 16 vCPUs (Intel Xeon).", "Together these used 29 vCPU-minutes."]}}